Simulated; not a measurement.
{"reaction": "[Pt(H₂O)₄]²⁺ + C₁₀H₁₂N₂O₈⁴⁻ ⇌ [Pt(C₁₀H₁₂N₂O₈)]²⁻ + 4 H₂O", "what": "Binding of C₁₀H₁₂N₂O₈⁴⁻, to give Pt(II) with 1 × ethylenediaminetetraacetate, at a net charge of −2", "ligand": {"name": "ethylenediaminetetraacetate", "as_a_neutral_molecule": "C₁₀H₁₆N₂O₈", "SMILES_without_its_movable_protons,_and_with_its_donors_numbered": "[O-:3]C(=[O:7])C[N:1](CC([O-:4])=[O:8])CC[N:2](CC([O-:5])=[O:9])CC([O-:6])=[O:10]"}, "about": "An equilibrium in water at 25 °C and infinite dilution, of the sort that decides what wet etches, cleans and polishes dissolve and keep in solution. A complex here has one central atom, and is given in its lowest form found, with whatever number of bound waters that has. Ions and ligands are crossed to fill series, so many of these species would really precipitate, polymerise or react further, or form too slowly to be seen, and none of that is considered.", "series": ["Binding of C₁₀H₁₂N₂O₈⁴⁻, to give M(II) with 1 × ethylenediaminetetraacetate, at a net charge of −2", "Binding of L, with a charge of −4, to give Pt(II) with 1 × L, at a net charge of −2", "Binding of C₁₀H₁₂N₂O₈⁴⁻, to give Pt(II) with n × ethylenediaminetetraacetate, at a net charge of +2 − 4n"], "method": {"solvent": "There are two models of the water, both inside a continuum. The fuller one gives each solute 12 explicit outer waters, beyond any that are bound to its centre. The other has no outer waters. The continuum has no hydrogen bonds, and hydrates small or highly charged ions too weakly, so without outer waters a reaction that neutralises charge is often too favourable by many powers of ten.", "structures": "The learned potential OrbMol-v2, with a cheap continuum and corrections from DFT, searched the number of bound waters, the donors, the protons' places, the shape and the conformation. The lowest forms were then relaxed in B3LYP-D4 by PySCF, in C-PCM water with SMD's radii, with def2-SVP on H to F, def2-TZVP on heavier atoms (less the main groups' f functions), and diffuse functions on N, chalcogens and halogens. They were ranked by their free energy in ωB97M-V, the main method, less 8 kJ/mol for each bound water, which is our estimate of its gain from outer waters. The lowest was given outer waters, as were any close second and any likely form with one or two more bound waters, which may last only among outer ones. The lowest of those was then taken, by that method and the potential's vibrations, or by DFT's own where those were in doubt. It's used in every method. The model with no outer waters uses the form from which that cluster was begun, which needn't be its own lowest. Except under its clusters, a species is described below as it is with no outer waters.", "outer_waters": "The learned potential searched about 250 arrangements of the outer waters on that form, and B3LYP-D4 relaxed the whole of the likeliest cluster in which the solute keeps its protons and ligands. Its vibrations are from one-sided differences of DFT's forces, less the potential's estimate of their anharmonic error. A solute X has the chemical potential of X(H₂O)₁₂, less that of (H₂O)₁₂ at a twelfth of the liquid's concentration. One minimum so stands for the liquid's many arrangements. Bound waters may come off as it relaxes, which leaves more than 12 outer ones, and those further ones are subtracted at water's own chemical potential. The solute's conformation isn't searched again among the waters, so it may keep an inner hydrogen bond that they would really open. A free ligand, or an ion with only water's ligands, usually has the mean of two or three independent searches. Any CCSD(T) value with outer waters is ωB97M-V's, plus what CCSD(T) changes in the reaction without them, in which each proton is for this counted as H₃O⁺ less H₂O. There is none if a species has another form among the waters.", "free_energies": "All methods share the terms for nuclear motion: a rigid rotor with B3LYP-D4's unscaled harmonic vibrations, from differences of its forces, with Grimme's free-rotor entropy for modes under about 100 cm⁻¹. Small imaginary wavenumbers, which waters' nearly free turns often give, count as real. The terms include the spin's multiplicity and the symmetry number, which for a complex and its clusters is that of its donors on the nearest ideal polyhedron, halved if it's chiral and its ligand isn't. A linear complex has the whole molecule's, if that is larger. Other forms, conformers and orbital degeneracy aren't counted. Solutes are at 1 mol/L, and water is the pure liquid.", "stand_ins": "So it searched again, with a closed-shell element standing in for the centre, for the forms and outer waters of [Pt(C₁₀H₁₂N₂O₈)]²⁻. DFT relaxed both results with the real element, and the second was taken if it was clearly lower or a new form.", "energies": "Final energies are single points by PySCF, in the def2-TZVPD basis with density fitting, in SMD's continuum of water at 25 °C, with SMD18's radii for Br and I and at least 2 Å for each metal. Elements past Kr have def2's scalar-relativistic core potentials, and there is no other relativity, no spin–orbit coupling and no counterpoise correction. The second continuum is C-PCM, with 1.2 times the van der Waals radii (1.32 Å for H, and at least 2.4 Å for metals) and no surface tensions. The values in a vacuum are on the same structures. There most ions with two or more negative charges don't bind their last electrons, which only the basis holds in.", "water": "With outer waters, a water molecule's chemical potential is the step from (H₂O)₁₂ to (H₂O)₁₃, by the means of about 16 searches of each. Without them, it's that of one molecule in the continuum, at 55.34 mol/L.", "properties": "Charges, spins and Wiberg's bond orders are of ωB97M-V's orbitals in SMD, in intrinsic atomic orbitals that are built on the free atoms' Hartree–Fock orbitals. The frontier levels are that calculation's too, where the lowest empty one is often a diffuse state, and the dipole is about the centre of mass.", "tests": "Of 464 species that were searched again with twice the starts, 13 came out over 14 kJ/mol lower with outer waters, which is 2.5 powers of ten in a constant, and 13 as much higher. The largest fall was 25 kJ/mol. Of 925 searches of outer waters on ions that had several, 1 ended over 25 kJ/mol above their middle one, or the lower of two. Such a stray is left out, but wouldn't be noticed in a complex with a ligand, which nearly always has only one. In 189 reactions with no outer waters, ωB97M-V/def2-QZVPPD was 2.9 kJ/mol from the main method on average (4.2% of their free energies' mean size). In 189 reactions with no outer waters, ωB97M-V by Psi4 was 0.9 kJ/mol from the main method on average (1.3% of their free energies' mean size).", "runs": "The runs below include those on rival forms, whose warnings needn't apply to the forms that are used."}, "results": [{"model": "with 12 outer waters", "equation": "[Pt(H₂O)₄]²⁺ + C₁₀H₁₂N₂O₈⁴⁻ ⇌ [Pt(C₁₀H₁₂N₂O₈)]²⁻ + 4 H₂O", "known_error": "Against 553 binding constants that were measured, or follow from measured constants, ωB97M-V's values with 12 outer waters were 2.5 powers of ten off on average (50% of their mean size), with a mean error of +1.8. The other methods' average misses were: PBE0-D3(BJ) 3.3, r²SCAN-D4 2.9, CCSD(T) 2.5 (on 131). Between like-charged cases that differ only in the ion or the ligand, the 2741 changes were off by 67% of their measured mean size, and 92% of the 1754 of a power of ten or more had the right sign. Within one oxidation state, the 2708 changes were off by 67% of their measured mean size, and 92% of the 1736 of a power of ten or more had the right sign. The check of ωB97M-V, whose marks were 2 powers of ten, 50% and 85%, was missed. For the 80 with a ligand that we class, like this one, as binding by three or more donors, the mean error was +6.2, with a standard deviation of 4.0. For the 20 with this case's charges, the mean error was +9.3, with a standard deviation of 4.6. For the 21 with this ligand, the mean error was +11.7, with a standard deviation of 2.4. Too few have this ion to give an error for those.", "scatter": "Independent searches of one solute's outer waters scatter by about 6 kJ/mol, which here is a standard deviation of about 1.3 in the value.", "log₁₀ K of binding": {"ωB97M-V": 35.4, "PBE0-D3(BJ)": 37.9, "r²SCAN-D4": 38.2}, "agreement": "The 3 methods agree in sign, and span 2.8, or 8% of ωB97M-V's value. They share the structures and the model of the water, whose errors aren't in that spread."}, {"model": "with no outer waters", "equation": "[Pt(H₂O)₄]²⁺ + C₁₀H₁₂N₂O₈⁴⁻ ⇌ [Pt(C₁₀H₁₂N₂O₈)]²⁻ + 4 H₂O", "known_error": "Against 553 binding constants that were measured, or follow from measured constants, ωB97M-V's values with no outer waters were 9.3 powers of ten off on average (185% of their mean size), with a mean error of +9.3. The other methods' average misses were: PBE0-D3(BJ) 10.0, r²SCAN-D4 10.1, LC-ωPBE-D3(BJ) 10.4, CCSD(T) 9.1 (on 188). Between like-charged cases that differ only in the ion or the ligand, the 2741 changes were off by 121% of their measured mean size, and 93% of the 1754 of a power of ten or more had the right sign. Within one oxidation state, the 2708 changes were off by 120% of their measured mean size, and 93% of the 1736 of a power of ten or more had the right sign. The check of ωB97M-V, whose marks were 2 powers of ten, 50% and 85%, was missed. For the 80 with a ligand that we class, like this one, as binding by three or more donors, the mean error was +16.8, with a standard deviation of 9.9. For the 20 with this case's charges, the mean error was +22.1, with a standard deviation of 4.2. For the 21 with this ligand, the mean error was +27.0, with a standard deviation of 9.8. Too few have this ion to give an error for those.", "log₁₀ K of binding": {"ωB97M-V": 58.0, "PBE0-D3(BJ)": 61.0, "r²SCAN-D4": 62.1, "LC-ωPBE-D3(BJ)": 61.3}, "agreement": "The 4 methods agree in sign, and span 4.1, or 7% of ωB97M-V's value. They share the structures and the model of the water, whose errors aren't in that spread.", "in_another_continuum": {"ωB97M-V in C-PCM": 74.8}}], "free_energy's_parts_kJ_per_mol": {"ωB97M-V energy in a vacuum": -2802.8, "ωB97M-V SMD solvation": 2529.9, "B3LYP-D4 nuclear motion, with spin and symmetry": -58.1, "total with no outer waters": -331.0, "ωB97M-V change to the model with outer waters": 129.1, "total with 12 outer waters": -201.9}, "species": [{"species": "[Pt(H₂O)₄]²⁺", "spin": "singlet", "spins_tried": ["singlet"], "coordination_number": 4, "shape": "square planar", "bonds_to_the_centre": [{"donor": "H₂O", "B3LYP-D4_lengths_Å": [2.039, 2.04, 2.04, 2.041], "ωB97M-V_bond_orders": [0.38, 0.38, 0.38, 0.38]}], "ωB97M-V_charges_e": {"Pt": 0.98, "H₂O, on average": 0.25}, "most_positive_proton": {"on": "O", "ωB97M-V_charge_e": 0.46, "B3LYP-D4_bond_length_Å": 0.976}, "ωB97M-V_levels_eV": {"highest filled": -10.311, "lowest empty": 0.051}, "ωB97M-V_dipole_D": 0.65, "ωB97M-V_SMD_solvation_energy_kJ_per_mol": -997.2, "B3LYP-D4_zero_point_energy_kJ_per_mol": 272.6, "B3LYP-D4_symmetric_stretch_of_the_bonds_to_the_centre_cm⁻¹": 499, "symmetry_number": 8, "searched": {"relaxations by the learned potential": 264, "constitutions ranked by DFT": 3, "forms that DFT began to relax": 5}, "its_clusters_with_outer_waters": [{"hydrogen_bonds_given_to_the_outer_waters": 8, "hydrogen_bonds_taken_from_them": 1, "ωB97M-V_charge_on_them_e": 0.76, "B3LYP-D4_bonds_to_the_centre_Å": {"H₂O": [2.037, 2.038, 2.044, 2.045]}, "ωB97M-V_chemical_potential_less_that_with_no_outer_waters_kJ_per_mol": -75.3}, {"hydrogen_bonds_given_to_the_outer_waters": 8, "hydrogen_bonds_taken_from_them": 2, "ωB97M-V_charge_on_them_e": 0.74, "B3LYP-D4_bonds_to_the_centre_Å": {"H₂O": [2.038, 2.041, 2.043, 2.046]}, "ωB97M-V_chemical_potential_less_that_with_no_outer_waters_kJ_per_mol": -69.6}, {"hydrogen_bonds_given_to_the_outer_waters": 8, "hydrogen_bonds_taken_from_them": 2, "ωB97M-V_charge_on_them_e": 0.74, "B3LYP-D4_bonds_to_the_centre_Å": {"H₂O": [2.037, 2.042, 2.043, 2.05]}, "ωB97M-V_chemical_potential_less_that_with_no_outer_waters_kJ_per_mol": -62.2}]}, {"species": "C₁₀H₁₂N₂O₈⁴⁻", "spin": "singlet", "ωB97M-V_most_negative_donor's_charge_e": -0.8, "ωB97M-V_levels_eV": {"highest filled": -7.867, "lowest empty": 1.064}, "ωB97M-V_dipole_D": 9.21, "ωB97M-V_SMD_solvation_energy_kJ_per_mol": -2376.1, "B3LYP-D4_zero_point_energy_kJ_per_mol": 605.6, "symmetry_number": 1, "searched": {"relaxations by the learned potential": 352, "constitutions ranked by DFT": 1, "forms that DFT began to relax": 5}, "its_clusters_with_outer_waters": [{"hydrogen_bonds_given_to_the_outer_waters": 0, "hydrogen_bonds_taken_from_them": 13, "ωB97M-V_charge_on_them_e": -1.1, "ωB97M-V_chemical_potential_less_that_with_no_outer_waters_kJ_per_mol": -44.9}, {"hydrogen_bonds_given_to_the_outer_waters": 0, "hydrogen_bonds_taken_from_them": 13, "ωB97M-V_charge_on_them_e": -1.1, "ωB97M-V_chemical_potential_less_that_with_no_outer_waters_kJ_per_mol": -43.7}, {"hydrogen_bonds_given_to_the_outer_waters": 0, "hydrogen_bonds_taken_from_them": 13, "ωB97M-V_charge_on_them_e": -1.13, "ωB97M-V_chemical_potential_less_that_with_no_outer_waters_kJ_per_mol": -47.0}]}, {"species": "[Pt(C₁₀H₁₂N₂O₈)]²⁻", "spin": "singlet", "spins_tried": ["singlet"], "coordination_number": 4, "shape": "square planar", "opposite_each_other": ["amine N of C₁₀H₁₂N₂O₈ and carboxyl O of C₁₀H₁₂N₂O₈", "amine N of C₁₀H₁₂N₂O₈ and carboxyl O of C₁₀H₁₂N₂O₈"], "bonds_to_the_centre": [{"donor": "amine N of C₁₀H₁₂N₂O₈", "B3LYP-D4_lengths_Å": [2.04, 2.044], "ωB97M-V_bond_orders": [0.45, 0.45]}, {"donor": "carboxyl O of C₁₀H₁₂N₂O₈", "B3LYP-D4_lengths_Å": [2.054, 2.067], "ωB97M-V_bond_orders": [0.35, 0.34]}], "ωB97M-V_charges_e": {"Pt": 0.79, "C₁₀H₁₂N₂O₈": -2.79}, "ωB97M-V_levels_eV": {"highest filled": -9.018, "lowest empty": 0.803}, "ωB97M-V_dipole_D": 12.44, "ωB97M-V_SMD_solvation_energy_kJ_per_mol": -720.2, "B3LYP-D4_zero_point_energy_kJ_per_mol": 625.9, "symmetry_number": 2, "searched": {"relaxations by the learned potential": 720, "constitutions ranked by DFT": 64, "forms that DFT began to relax": 17}, "other_forms": [{"form": "[Pt(C₁₀H₁₂N₂O₈)(H₂O)]²⁻", "spin": "singlet", "shape": "square planar", "donors": {"amine N of C₁₀H₁₂N₂O₈": 2, "carboxyl O of C₁₀H₁₂N₂O₈": 1, "H₂O": 1}, "free_energy_above_it_with_no_outer_waters_kJ_per_mol": {"ωB97M-V": 24.1, "PBE0-D3(BJ)": 23.2, "r²SCAN-D4": 21.9, "LC-ωPBE-D3(BJ)": 26.0}}], "B3LYP-D4_harmonic_wavenumbers_cm⁻¹": "35 40 54 56 73 93 109 122 141 166 188 196 198 218 230 259 286 336 341 366 383 395 404 433 448 491 524 553 584 590 616 619 629 664 726 743 756 758 815 858 904 916 922 940 955 960 967 982 1002 1022 1051 1080 1086 1098 1162 1226 1257 1275 1293 1310 1318 1324 1332 1333 1348 1362 1366 1377 1402 1404 1412 1432 1436 1443 1444 1457 1469 1600 1600 1660 1667 3089 3093 3094 3095 3097 3113 3152 3155 3158 3160 3170 3176", "B3LYP-D4_atoms_Å": "Pt 0.000 0.000 0.000; O 1.875 0.797 0.262; C 2.097 1.145 1.495; O 3.167 1.625 1.875; C 0.979 0.877 2.506; N -0.363 0.785 1.847; C -1.027 2.121 1.786; C -1.461 2.764 3.122; O -2.042 3.874 2.984; O -1.221 2.184 4.209; C -1.243 -0.314 2.398; C -2.369 -0.662 1.429; N -1.880 -0.801 -0.002; C -2.777 -0.082 -0.958; C -4.235 -0.579 -1.067; O -4.918 0.036 -1.930; O -4.638 -1.508 -0.326; C -1.620 -2.196 -0.470; C -0.625 -2.179 -1.640; O 0.201 -1.174 -1.689; O -0.616 -3.100 -2.460; H 0.984 1.643 3.288; H 1.206 -0.090 2.976; H -1.913 2.046 1.145; H -0.332 2.811 1.287; H -0.591 -1.181 2.559; H -1.670 -0.013 3.364; H -3.133 0.123 1.432; H -2.850 -1.593 1.753; H -2.798 0.977 -0.669; H -2.325 -0.135 -1.958; H -1.159 -2.762 0.352; H -2.549 -2.697 -0.765", "its_clusters_with_outer_waters": [{"hydrogen_bonds_given_to_the_outer_waters": 0, "hydrogen_bonds_taken_from_them": 10, "ωB97M-V_charge_on_them_e": -0.69, "B3LYP-D4_bonds_to_the_centre_Å": {"amine N of C₁₀H₁₂N₂O₈": [2.041, 2.041], "carboxyl O of C₁₀H₁₂N₂O₈": [2.056, 2.065]}, "ωB97M-V_chemical_potential_less_that_with_no_outer_waters_kJ_per_mol": -21.2}], "the_first_cluster's_B3LYP-D4_atoms_Å": "Pt 0.000 0.000 0.000; O 1.948 0.534 0.384; C 2.073 1.133 1.520; O 3.162 1.555 1.939; C 0.828 1.267 2.393; N -0.424 1.227 1.575; C -0.831 2.594 1.143; C -1.384 3.538 2.219; O -1.928 4.580 1.765; O -1.260 3.260 3.441; C -1.544 0.423 2.198; C -2.599 0.053 1.158; N -1.983 -0.464 -0.133; C -2.602 0.195 -1.320; C -4.118 0.022 -1.496; O -4.617 0.764 -2.396; O -4.744 -0.803 -0.795; C -1.952 -1.951 -0.294; C -0.835 -2.345 -1.268; O 0.169 -1.532 -1.374; O -0.908 -3.412 -1.889; H 0.884 2.181 2.992; H 0.832 0.409 3.080; H -1.584 2.518 0.353; H 0.048 3.081 0.698; H -1.081 -0.478 2.618; H -2.014 0.987 3.014; H -3.200 0.932 0.898; H -3.276 -0.701 1.578; H -2.380 1.267 -1.266; H -2.116 -0.189 -2.228; H -1.718 -2.403 0.681; H -2.919 -2.333 -0.639; O -2.773 4.851 5.090; H -3.021 4.302 5.849; H -2.261 4.248 4.492; O 1.295 -4.122 -3.423; H 1.066 -4.986 -3.795; H 0.512 -3.868 -2.882; O 3.063 4.014 3.309; H 3.112 3.129 2.889; H 2.327 3.944 3.959; O -0.500 6.795 2.669; H -1.103 6.070 2.392; H -0.465 6.722 3.651; O 0.887 3.974 5.032; H 0.944 3.348 5.770; H 0.134 3.659 4.480; O -7.202 0.812 -3.209; H -7.215 0.439 -4.103; H -6.250 0.774 -2.928; O 1.815 5.733 1.467; H 1.032 6.100 1.937; H 2.246 5.129 2.112; O -3.610 3.293 -2.581; H -3.971 2.371 -2.590; H -4.186 3.796 -3.176; O -4.129 4.051 0.077; H -3.872 3.815 -0.841; H -3.295 4.240 0.555; O -0.478 6.396 5.450; H -1.361 5.959 5.442; H 0.134 5.628 5.429; O -7.463 -1.123 -1.147; H -7.599 -0.501 -1.891; H -6.493 -1.040 -0.985; O 5.430 1.040 0.418; H 6.163 1.387 0.948; H 4.625 1.227 0.956"}], "run_times": ["a search by a learned potential (OrbMol-v2, with a cheap continuum), with single points by B3LYP-D4 in C-PCM water in PySCF, 2 runs (3 to 13 atoms): 18 to 68 s each on 8 vCPUs (AMD EPYC, Intel Xeon).", "relaxation of the likeliest forms by B3LYP-D4 in C-PCM water, in PySCF, 2 runs (3 to 13 atoms): 17 to 214 s each on 4 vCPUs (AMD EPYC).", "a search by a learned potential (OrbMol-v2, with a cheap continuum), with single points and forces by B3LYP-D4 in C-PCM water in PySCF (13 atoms): 95 s on 8 vCPUs (AMD EPYC).", "vibrations by B3LYP-D4 in C-PCM water, in PySCF, 3 runs (3 to 13 atoms): 5 to 333 s each on 4 vCPUs (AMD EPYC, Intel Xeon).", "def2-TZVPD single points in PySCF, in four functionals in SMD water, and in ωB97M-V also in C-PCM and a vacuum, 4 runs (3 to 13 atoms): 11 to 249 s each on 4 vCPUs (AMD EPYC).", "relaxation of the likeliest forms by B3LYP-D4 in C-PCM water, in PySCF (13 atoms): 69 s on 8 vCPUs (AMD EPYC).", "a search of outer waters by a learned potential (OrbMol-v2, with a cheap continuum), 7 runs (49 to 69 atoms): 425 to 1,637 s each on 32 vCPUs (AMD EPYC, Intel Xeon).", "relaxation with outer waters by B3LYP-D4 in C-PCM water, in PySCF, 3 runs (49 atoms): 501 to 1,220 s each on 16 vCPUs (AMD EPYC, Intel Xeon).", "vibrations with outer waters by B3LYP-D4 in C-PCM water, in PySCF, 26 runs (49 to 69 atoms): 1,120 to 4,428 s each on 32 vCPUs (AMD EPYC, Intel Xeon).", "def2-TZVPD single points in PySCF, in three functionals in SMD water, 3 runs (49 atoms): 696 to 810 s each on 16 vCPUs (AMD EPYC, Intel Xeon).", "a search by a learned potential (OrbMol-v2, with a cheap continuum), with single points by B3LYP-D4 in C-PCM water in PySCF (32 atoms): 749 s on 16 vCPUs (AMD EPYC).", "relaxation of the likeliest forms by B3LYP-D4 in C-PCM water, in PySCF, 3 runs (32 to 42 atoms): 1,535 to 1,820 s each on 16 vCPUs (AMD EPYC).", "def2-TZVPD single points in PySCF, in four functionals in SMD water, and in ωB97M-V also in C-PCM and a vacuum, 4 runs (32 atoms): 1,135 to 1,642 s each on 8 vCPUs (AMD EPYC).", "vibrations by B3LYP-D4 in C-PCM water, in PySCF, 3 runs (32 to 36 atoms): 958 to 1,995 s each on 32 vCPUs (AMD EPYC).", "relaxation with outer waters by B3LYP-D4 in C-PCM water, in PySCF, 5 runs (68 to 69 atoms): 1,056 to 1,747 s each on 32 vCPUs (AMD EPYC, Intel Xeon).", "def2-TZVPD single points in PySCF, in three functionals in SMD water, 4 runs (68 to 69 atoms): 1,332 to 1,727 s each on 60 vCPUs (Intel Xeon).", "a search by a learned potential (OrbMol-v2, with a cheap continuum), with single points and forces by B3LYP-D4 in C-PCM water in PySCF (42 atoms): 2,589 s on 16 vCPUs (AMD EPYC).", "a search by a learned potential (OrbMol-v2, with a cheap continuum and a closed-shell stand-in for the centre), with single points and forces by B3LYP-D4 in C-PCM water in PySCF (42 atoms): 4,355 s on 16 vCPUs (AMD EPYC).", "def2-TZVPD single points in PySCF, in four functionals in SMD water, and in ωB97M-V also in C-PCM and a vacuum, 4 runs (33 to 36 atoms): 912 to 1,207 s each on 16 vCPUs (AMD EPYC, Intel Xeon).", "a search of outer waters by a learned potential (OrbMol-v2, with a cheap continuum), with a closed-shell stand-in for the centre (69 atoms): 1,683 s on 32 vCPUs (AMD EPYC)."]}